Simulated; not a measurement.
{"formula": "Er3CuSnS7", "space_group": "P6_3", "property": "point defect", "of": {"defect": "F on S's site", "site": ["S", "6c", 0.1191, 0.2628, 0.5859]}, "method": {"name": "HSE06 supercell at one k-point, with the atoms held where r²SCAN left them after a search in PBEsol, and corrected for its size", "program": "VASP 6.6.1, with our DFT code for the band gap and the permittivities, and pydefect 0.10.1 for the correction"}, "notes": ["Only the nearest neighbours are listed, so longer bonds may be left out.", "The remaining notes are on the crystal's structure and ground state.", "Er is calculated as trivalent, with its 4f electrons held in the core, so their moment and levels are left out. Its PAW file is pslibrary's, regenerated with an added f projector that was set by agreement with VASP.", "r²SCAN puts Cu's and Ag's filled d levels too high, so such a compound's gap is typically 0.6 to 1.1 eV too narrow, and can close.", "The ground state's values with spin–orbit coupling are our DFT code's without it, plus the changes that VASP finds in r²SCAN, since our DFT code can't add it with our PAW files that hold 4f electrons in the core."], "caution": "Some of these results are doubtful; see the notes after them.", "structure": {"cell": {"a": 9.634, "c": 6.234}, "sites": [["Er", "6c", 0.1553, 0.3604, 0], ["Cu", "2a", 0, 0, 0.1217], ["Sn", "2b", "1/3", "2/3", 0.4358], ["S", "2b", "1/3", "2/3", 0.8182], ["S", "6c", 0.0817, 0.5592, 0.2521], ["S", "6c", 0.1191, 0.2628, 0.5859]], "relaxed_in": "r²SCAN", "starting_structure": "a calculated one from the Materials Project"}, "values": {"host_band_gap_eV": 2.48, "stable_charges": [1, -1], "transition_levels": [{"charges": "+1/-1", "above_valence_band_eV": 1.97, "below_conduction_band_eV": 0.52}]}, "ground_state": {"method": "r²SCAN", "program": "our DFT code", "energy_above_hull_meV_per_atom": 31, "magnetic_order_without_4f_moments": "none"}, "notes_on_the_results": {"notes": ["Charges from +1 to −1 were calculated, in a supercell of 48 atoms whose images lie 9.6 Å apart. There, at one mean-value k-point, away from Γ, VASP relaxed 13 defect structures with PBEsol, and then, with r²SCAN, the best at each charge that the defect held. A relaxation stops, often at its first step in the second functional, once it is predicted to gain under 4 meV more in the first or 8 meV in the second, and that gain is counted. One that runs out of steps may have up to 50 meV left. The size correction (after Kumagai and Oba) uses a static permittivity of 14.8 to 16.1 by axis. Of three sites it is on the one that is lowest at a charge of +1, by 0.27 and 0.87 eV in PBEsol. Its other charges were started only there, and on another site its levels may differ.", "VASP then ran HSE06 on four of the defect's structures and on the perfect cell, with the atoms held. Those are the states that were stable in r²SCAN or might become so, and the hybrid hasn't tested any other charge. The valence-band top is the perfect cell's highest level, moved by r²SCAN's step from its k-point to the true top, and the gap of 2.5 eV is HSE06's by our DFT code. These values leave out spin–orbit coupling, which narrows the ground state's gap by 0.02 eV. The 4f electrons of Er are held in the core, so any band edge, level or trapping that they would bring is left out.", "As the Fermi level rises through the gap, the defect's charge goes from +1 to −1. (+1/−1) lies 1.97 eV above the valence-band top and 0.52 eV below the conduction-band bottom. It takes more than one electron at once (negative U), and there the charge 0 lies 0.12 eV higher.", "Counting from the valence-band top, the study from r²SCAN's energies, in the same gap, has (+1/0) at 1.83 eV; (0/−1) unsettled at 2.06 eV. That study's energy at a charge of 0 isn't plain r²SCAN's, whose self-interaction tends to spread a carrier. The trapped electron's energy is taken from its orbital, as calculated in the same structure without that carrier. Not all of that study's levels are settled.", "At a charge of +1, it has 2 Er at 2.18 Å, where S had 1 Cu at 2.21 Å and 3 Er at 2.70 to 2.81 Å (of which 1 Er is now 3.94 Å away and 1 Cu is now 3.29 Å away), and lies 0.8 Å off the site, and one Cu atom has moved 1.3 Å away from the defect's site. At a charge of −1, it has 2 Er at 2.16 Å, where S had 1 Cu at 2.21 Å and 3 Er at 2.70 to 2.81 Å (of which 1 Er is now 4.08 Å away and 1 Cu is now 3.35 Å away), and lies 0.9 Å off the site, and one Cu atom has moved 1.4 Å away from the defect's site.", "With self-interaction taken out, the study in r²SCAN traps an electron 0.66 eV from the conduction-band bottom, at a charge of 0. Methods can differ by half an eV or more on such a carrier, even on one structure.", "At a charge of −1 at least one starting structure didn't settle, or rearranged the whole cell, and is left out.", "HSE06 often makes so wide a gap too narrow, by a few tenths of an eV or, in the widest, by over 2 eV, so levels may lie further from one edge or both than is given, and one just inside the true gap may be missed."], "on_the_method": {"known_error": "Twenty donors' levels were 0.13 eV from measured ones on average, but the eight deeper than 0.1 eV were 0.3 off and the worst 1.2."}}, "run_times": {"this_property": ["Our DFT code, r²SCAN single point (24 atoms, 36 k-points): 29 s on 4 vCPUs (Intel Xeon).", "Our DFT code, HSE06 single point with band energies (24 atoms, 36 k-points, bands at 2 k-points): 4.6 min on 16 vCPUs (AMD EPYC).", "Our DFT code, r²SCAN single point with band energies (24 atoms, 45 k-points, bands at 4 k-points): 57 s on 4 vCPUs (Intel Xeon).", "Our DFT code, r²SCAN DFPT Γ-point phonons, permittivity and Born charges with their ground state (24 atoms, 45 k-points, 288-point k-mesh for the field's response in a reduced basis): 19 min on 16 vCPUs (AMD EPYC).", "pydefect, finite-size charge corrections, 18 runs: 2 to 3 s each on 4 vCPUs (AMD EPYC), summing to 37 s.", "Its runs, timed or not, include those on the perfect crystal, and the semilocal search for the defect's structures."]}}